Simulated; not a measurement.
{"formula": "BaZnOSe", "space_group": "P3m1", "property": "relaxed structure and formation energy", "method": {"name": "r²SCAN", "program": "dft", "known_error": "On compounds other than oxides and halides in our tests, it missed measured formation enthalpies by 0.06 eV per atom and volumes by 1.6% on average. Its competing phases and elements may have used any of our builds. Put on one zero, their energies agreed within 0.13 meV per atom in nine of ten, but about one magnetic run in fifty ended in another state."}, "notes": ["A learned potential took the relaxation's first steps, and DFT finished it. No distortion of lower symmetry was looked for, except any that an order of spins or orbitals brings, so the crystal may be unstable against one.", "The hull is built from a list of measured and predicted phases of these elements, in the same method. Most of those were relaxed by a learned potential and then loosely by DFT, which in a few left the potential's cell as it was.", "The formation energy is relative to bcc Ba, hcp Zn, O₂ molecules and trigonal Se.", "The gap of an oxide of Zn, Cd, In or tetravalent Sn in r²SCAN is often half the real one."], "values": {"formation_energy_eV_per_atom": -1.949, "energy_above_hull_meV_per_atom": 63, "cohesive_energy_eV_per_atom": 4.17, "band_gap_eV": 2.43, "gap_is_direct": true, "least_direct_gap_eV": 2.43, "density_g_per_cm3": 5.39, "volume_Å3_per_atom": 22.95, "magnetic_order": "none", "dimensions_of_bonding": 3, "is_polar": true, "nearest_neighbours_Å": {"Zn–O": 1.89, "Ba–O": 2.54, "Zn–Se": 2.55}, "neighbours": {"Ba": "3 O at 2.54 Å and 3 Se at 3.51 Å [BaO₃Se₃ octahedron, angles 73 to 110°]", "Zn": "1 O at 1.89 Å and 3 Se at 2.55 Å [ZnOSe₃ tetrahedron]", "O": "1 Zn at 1.89 Å and 3 Ba at 2.54 Å", "Se": "3 Zn at 2.55 Å and 3 Ba at 3.51 Å"}, "shortest_distances_of_other_pairs_Å": {"Ba–Zn": 3.63}, "lowest_mixture_of_other_formulas": [{"formula": "BaSe", "space_group": "Fm-3m", "share_of_atoms": 0.5, "formation_energy_eV_per_atom": -2.389, "structure_is_from": "the Materials Project"}, {"formula": "ZnO", "space_group": "P6_3mc", "share_of_atoms": 0.5, "formation_energy_eV_per_atom": -1.636, "structure_is_from": "the Materials Project"}], "energy_above_that_mixture_meV_per_atom": 63}, "structure": {"cell": {"a": 4.149, "c": 6.158}, "sites": [["Ba", "1a", 0, 0, 0], ["Zn", "1b", "1/3", "2/3", 0.442], ["O", "1b", "1/3", "2/3", 0.1351], ["Se", "1c", "2/3", "1/3", 0.5842]], "relaxed_in": "r²SCAN", "before_relaxation": {"source": "a calculated one from the Alexandria database", "space_group": "P3m1", "cell": {"a": 4.183, "c": 6.307}, "sites": [["Ba", "1a", 0, 0, 0], ["Zn", "1b", "1/3", "2/3", 0.4437], ["O", "1b", "1/3", "2/3", 0.139], ["Se", "1c", "2/3", "1/3", 0.5894]]}}, "notes_on_the_results": {"notes": ["Through its 3 O and 3 Se, Ba shares edges with 6 Ba and 3 Zn, and corners with 6 Zn. Through its 1 O and 3 Se, Zn shares edges with 3 Ba, and corners with 6 Ba and 6 Zn (Zn–Se–Zn 109°).", "Another structure of this formula, one from OQMD in space group P6_3mc, lies 25 meV per atom below the crystal. That structure has a formation energy of −1.974 eV per atom and 22.9 Å³ per atom, and is listed with 8 atoms in its primitive cell. On its own mesh of k-points, that structure's gap is 2.5 eV in r²SCAN.", "No moments survive from a start with parallel spins.", "The band gap is direct, at Γ."]}, "run_times": {"relaxation_and_ground_state": ["The learned potential PET-MAD, first guess at the structure, which DFT may not use (4 atoms): 12 s on 4 vCPUs (AMD EPYC).", "r²SCAN single point, 2 runs (4 atoms): 9 s (450 k-points) and 12 s (144 k-points, spin-polarised) on 4 vCPUs (AMD EPYC).", "r²SCAN relaxation (4 atoms, 144 k-points, 5 steps): 10 s on 4 vCPUs (AMD EPYC).", "r²SCAN single point with band energies, 2 runs (4 atoms, 144 k-points): 7 s (bands at 4 k-points) and 14 s (bands at 103 k-points) on 4 vCPUs (AMD EPYC).", "Together these used 4.3 vCPU-minutes."]}}